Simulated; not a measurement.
{"film": "amorphous InGaZnO₄ of low density (5.24 g/cm³)", "defect": "an oxygen vacancy", "method": "Plane-wave PAW DFT in VASP 6.6.1, with the potentials In_d, Ga_d_GW, Zn, O and H, at 450 eV, in a periodic amorphous cell of about 72 metal atoms, made self-consistent at the one k-point (¼, ¼, ¼). Each run begins with a rough one in PBEsol, which in a charged cell gives a BRMIX warning, as it starts from neutral atoms. Every run is a single point at a structure that r²SCAN relaxed in our DFT code, in a cell that a learned potential had quenched. A defect's structure is a minimum from a search about one site. It needn't be the lowest there, nor its charge the stable one. The cell has one defect for about 100 O, and a uniform background cancels any charge. Its O are matched to the perfect film's by the least movement, which also names any vacant site, and a distance from the defect is from the nearest of that site and its H. r²SCAN and LAK are meta-GGAs, and HSE06 is a screened hybrid. A quadrupole coupling, as NMR sees it, is C_Q = eQV_zz/h, where V_zz is the largest principal value in size of the electric field gradient at the nucleus, with the atoms at rest and no spin. η is that tensor's asymmetry, from 0 to 1, and near 1 the sign of C_Q means little. Q is 2.85783 for ²H, −25.58 for ¹⁷O, 772 for ¹¹⁵In, 107 for ⁷¹Ga and 122 for ⁶⁷Zn, in mb (Pyykkö, Mol. Phys. 116, 1328, 2018), the last good to 8%. The cores are frozen, so their polarisation is left out. The atoms described are any H, any hydroxyl's O, the nearest metal to any H on metal and, where electrons are trapped, the nearby metal or pair of metals whose spheres gain most s electrons in r²SCAN. Beside an H, those must also match the metals that hold the electrons in our DFT code. If that leaves no O or no metal, the most changed one is added, which is that within 4 Å whose 1s level the defect moves most, up or down. In, Ga and Zn count as bonded to O within 2.65, 2.35 and 2.5 Å, and to H within 2.45, 2.2 and 2.25, and H to O within 1.3.", "film's_making": "The film is modelled by 8 cubic, periodic and stoichiometric cells of 168 atoms, with no surface and no hydrogen of their own. A learned potential cooled each from a melt, at 10 K/ps from 1,900 to 700 K, in a swollen box that it then released, which left it less dense, with wider voids. r²SCAN relaxed the cells to zero pressure, though a cube keeps a shear stress of about 1 GPa, and aged them: it put a vacancy (neutral, and +2) or a proton at each O, or a hydride beside each metal atom, relaxed, undid that and relaxed again, and kept any form that was over 0.04 eV lower with no O–O or metal–metal bond. A wider search can still find lower ones. A sputtered or ALD film isn't made so, and its structure may differ.", "known_errors": "Against PySCF's r²SCAN with all electrons in 11 small molecules, the gradients at In, Ga and Zn were on average 10 to 12% too small with the usual potentials, and 2 to 4% with semicore ones, which free the next s and p shells. With either they were about 4% too small at O, and 3% too large at H. In four cells of amorphous InGaZnO₄, semicore potentials raised In's by 10%, Ga's by 9% and Zn's by 4%. No value here is corrected for that. In five defects' cells with the usual potentials, a cutoff of 600 eV or four k-points moved an element's in r²SCAN by under 1% on average. No larger cell was tried, and no second code has repeated a film.", "lab_check": "Against seven measured couplings of Zn, Ga and O in crystalline oxides and hydroxides, r²SCAN's median miss was 20%, which misses our bar of 15%, LAK's 20% and HSE06's 18%. r²SCAN's were 20 to 26% too small at three Ga, 43% at the one Zn, and up to 17% too large at three O. With semicore potentials, which we tried afterwards, its median miss was 18%. We found none at In or H, or in a film.", "series": "Quadrupole couplings: oxygen vacancies in amorphous InGaZnO₄ of low density (5.24 g/cm³)", "cell": {"name": "cell 3, site 156", "atoms_with_no_defect": "In24 Ga24 Zn24 O96", "side_Å": 13.47, "film's_density_g/cm³": 5.24}, "charge": "0", "metals_about_the_vacant_site_in_the_perfect_film": "Ga2Zn", "atoms_within_4_Å_of_the_defect_or_described_below,_by_their_numbers_in_this_cell,_xyz_in_Å": "the vacant site: 0.00 0.00 0.00; Zn 61: 0.43 0.01 1.38; Ga 31: 0.92 -1.16 -0.78; O 103: -1.56 0.78 1.84; Ga 27: -2.62 0.78 0.33; O 120: -2.03 1.84 -1.04; O 76: -2.76 -0.95 -0.33; O 152: 2.62 0.99 0.90; O 73: 0.59 -1.29 -2.65; O 127: 0.65 -3.04 -0.68; O 160: 0.63 3.20 0.46; O 92: 2.93 -1.18 -1.27; O 77: 1.22 0.04 3.22; Ga 40: 2.40 2.72 0.35; O 150: 0.47 -2.70 2.44; In 18: -0.76 3.51 -1.07; Ga 45: 0.94 -3.76 0.96", "nuclei": [{"nucleus": "¹⁷O of atom 76", "is": "the most changed O within 4 Å", "neighbours_(and_how_many_O_each_metal_has)": "Ga at 1.84 Å (4 O), Ga at 1.85 Å (4 O), In at 2.16 Å (5 O)", "from_the_defect_Å": 2.94, "in_the_perfect_film": "Ga at 1.83 Å (4 O), Ga at 1.83 Å (4 O), In at 2.20 Å (6 O)", "moved_from_there_Å": 0.15, "in_the_perfect_film_in_r²SCAN": {"C_Q_MHz": 6.42, "η": 0.65}, "C_Q_MHz": {"r²SCAN": 5.67, "LAK": 5.3, "HSE06": 5.89}, "η": {"r²SCAN": 0.43, "LAK": 0.44, "HSE06": 0.43}}, {"nucleus": "⁷¹Ga of atom 31", "is": "a metal with a share of the trapped electrons", "neighbours": "O at 1.90, 1.91 and 2.06 Å; nearest metal Zn at 2.50 Å", "from_the_defect_Å": 1.68, "in_the_perfect_film": "O at 1.80, 1.83, 1.87 and 1.87 Å; nearest metal Zn at 2.84 Å", "moved_from_there_Å": 0.25, "s_electrons_gained_in_r²SCAN": 0.13, "in_the_perfect_film_in_r²SCAN": {"C_Q_MHz": -15.4, "η": 0.89}, "C_Q_MHz": {"r²SCAN": -30.8, "LAK": -31.7, "HSE06": -32.4}, "η": {"r²SCAN": 0.6, "LAK": 0.58, "HSE06": 0.58}}, {"nucleus": "⁶⁷Zn of atom 61", "is": "a metal with a share of the trapped electrons", "neighbours": "O at 2.01, 2.18 and 2.45 Å; nearest metal Ga at 2.50 Å", "from_the_defect_Å": 1.44, "in_the_perfect_film": "O at 1.92, 1.95, 2.00 and 2.01 Å; nearest metal Ga at 2.83 Å", "moved_from_there_Å": 0.67, "s_electrons_gained_in_r²SCAN": 0.06, "in_the_perfect_film_in_r²SCAN": {"C_Q_MHz": 38.2, "η": 0.42}, "C_Q_MHz": {"r²SCAN": -29.7, "LAK": -30.6, "HSE06": -31.0}, "η": {"r²SCAN": 0.82, "LAK": 0.81, "HSE06": 0.8}}], "other_atoms_within_4_Å": {"columns": "the atom (and its neighbours), its distance from the defect in Å, C_Q in MHz in the perfect film in r²SCAN, the same here in r²SCAN, LAK and HSE06, and η here in r²SCAN", "rows": ["O 103 (InGaZn) 2.53 5.81 6.66 6.17 6.90 0.44", "Ga 27 (4 O) 2.75 15.6 17.0 16.9 17.5 0.50", "O 120 (In2Ga) 2.93 4.59 -3.23 -2.93 -3.40 0.97", "O 152 (InGaZn2) 2.95 2.90 2.70 2.51 2.88 0.70", "O 73 (In2GaZn) 3.01 -2.52 -2.90 -2.60 -3.10 0.67", "O 127 (InGa2) 3.18 5.24 4.73 4.35 4.94 0.56", "O 160 (In2Ga) 3.29 5.09 4.75 4.27 5.06 0.22", "O 92 (In2GaZn, was InGaZn) 3.41 5.27 1.98 1.71 2.12 0.83", "O 77 (InZn3) 3.44 1.54 1.73 1.68 1.81 0.61", "Ga 40 (4 O) 3.65 -16.1 15.1 15.0 15.7 0.73", "O 150 (InGa2) 3.67 4.74 4.56 4.27 4.77 0.47", "In 18 (5 O) 3.75 249 222 219 233 0.40", "Ga 45 (4 O) 3.99 -12.5 -12.1 -12.1 -12.6 0.85"]}, "run_times": ["r²SCAN ground state, with core levels and field gradients, in VASP, 2 runs (167 to 168 atoms): 597 to 925 s each on 16 vCPUs (AMD EPYC, Intel Xeon).", "LAK ground state, with core levels and field gradients, in VASP (167 atoms): 880 s on 16 vCPUs (Intel Xeon).", "HSE06 ground state, with core levels and field gradients, in VASP (167 atoms): 3,063 s on 16 vCPUs (AMD EPYC)."]}